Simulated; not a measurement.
{"formula": "Sr3TeS2", "space_group": "P-3m1", "property": "refractive index and optical absorption", "method": {"name": "r²SCAN+rVV10 by independent particles, moved to HSE06's gap, without excitons, local fields, phonons or spin–orbit coupling", "program": "dft", "known_error": "In our tests on 54 crystals with direct gaps over 1.2 eV, it missed the refractive index measured below the gap by 3% on average, while Abbe numbers were about a quarter too high, and absorption near the edge was often only half the measured."}, "notes": ["If p, d or f levels of Te form a band edge, spin–orbit coupling mixes them, which can shrink the spread between polarisations.", "The onsets share the error of HSE06's gap. In our tests on 150 semiconductors to which it gave 1 to 4 eV, HSE06 missed the measured gap by 0.3 eV on average, and was up to about 1 eV too narrow in ionic ones.", "The remaining notes are on the crystal's structure and ground state.", "The gap in r²SCAN+rVV10 is typically 20 to 30% too narrow, by our tests.", "With spin–orbit coupling a gap in r²SCAN+rVV10 is usually too narrow, so it needn't be nearer the real one than the gap without."], "caution": "Some of these results are doubtful; see the notes after them.", "values": {"refractive_index_at_long_wavelengths": 2.19, "electronic_permittivity": 4.81, "refractive_index_at_589_nm": 2.32, "refractive_index_at_589_nm_by_polarisation": {"across c": 2.32, "along c": 2.31}, "birefringence_at_long_wavelengths": 0.008, "birefringence_at_589_nm": 0.002, "abbe_number": null, "onset_of_direct_absorption_at_1_per_μm_eV": 2.98, "onset_above_band_gap_eV": 0.66, "onset_of_direct_absorption_at_10_per_μm_eV": 3.66, "direct_absorption_at_589_nm_per_μm": 0, "efficiency_of_an_ideal_solar_cell_0.5_μm_thick_by_direct_absorption_percent": 3.5}, "structure": {"cell": {"a": 4.396, "c": 10.84}, "sites": [["Sr", "1a", 0, 0, 0], ["Sr", "2d", "1/3", "2/3", 0.3116], ["Te", "1b", 0, 0, 0.5], ["S", "2d", "1/3", "2/3", 0.8441]], "relaxed_in": "r²SCAN+rVV10", "starting_structure": "a calculated one from the Open Quantum Materials Database"}, "ground_state": {"method": "r²SCAN+rVV10", "program": "dft", "energy_above_hull_meV_per_atom": 37, "magnetic_order": "none"}, "notes_on_the_results": {"notes": ["Every transition is moved up by 0.48 eV, which makes the least direct gap 2.98 eV, as in HSE06. The band gap in HSE06 is 2.33 eV, and without phonons nothing is absorbed between the two.", "The transition across r²SCAN+rVV10's least direct gap, at M, is allowed: its Kane energy 2|p|²/m is 1.14 eV, as a mean over polarisations (1.7 across c and 0.00 along c).", "Some polarisation reaches 1 per μm at 2.98 eV, and at 3.54 eV all of them do, a spread of 0.56 eV. By axis, it is first reached at 2.98 eV across c and 3.54 eV along c.", "Up to 10 eV, the mean ε₂, smoothed, has a peak of 7.7 at 6.7 eV.", "The mean index rises by 0.1104 from 656 to 486 nm, for an Abbe number of 11.9, which doesn't count, since with phonons the crystal would absorb some of that light across its indirect gap.", "Sunlight (AM1.5G) offers 8.6 mA/cm² above the band gap of 2.33 eV, of which a film 500 nm thick on a mirror, with no reflection at its front, absorbs 1.9 by direct transitions. With only the radiative loss of a perfect absorber with that gap, a film's efficiency would be 3.5%. With so indirect a gap a real film also absorbs with a phonon's help, as silicon does, and could be far more efficient.", "Spin–orbit coupling, which is left out, narrows the least direct gap by 0.07 eV, and may move the onsets by as much."]}, "run_times": {"this_property": ["HSE06 single point with band energies (6 atoms, 81 k-points, bands at 2 k-points): 19 s on 16 vCPUs (AMD EPYC).", "r²SCAN+rVV10 single point with independent-particle optics, 2 runs (6 atoms, 144 k-points): 15 s (1 k-point for the optics, 27 empty bands) and 89 s (48 empty bands) on 4 vCPUs (AMD EPYC).", "Together these used 12 vCPU-minutes."]}}